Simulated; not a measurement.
{"formula": "Y2Ni3IrSi4", "space_group": "P-4m2", "property": "plasma frequency and Fermi velocity", "method": {"name": "r²SCAN", "program": "The DFT code and BoltzTraP2 26.3.1", "known_error": "In our tests on 28 metals, its plasma frequencies missed the measured ones by 13% in the median and were mostly too high, most of all in the magnets Fe and FeSn, at 1.7 and 2.6 times the measured."}, "notes": ["BoltzTraP2 interpolated the bands from 845 irreducible k-points. The sums over the Fermi surface are at 300 K, without spin–orbit coupling. The plasma frequency is Drude's, unscreened. All electrons are taken to have one mean free path λ, which isn't calculated. Correlations that make electrons heavier are left out."], "values": {"plasma_frequency_eV": 4.54, "rms_fermi_velocity_1e5_m_per_s": 5.19, "resistivity_times_mean_free_path_1e-16_ohm_m2": 13.1, "lowest_plasma_frequency_eV": 3.77, "highest_plasma_frequency_eV": 4.87, "resistivity_times_mean_free_path_along_best_axis_1e-16_ohm_m2": 11.3, "resistivity_times_mean_free_path_along_worst_axis_1e-16_ohm_m2": 19.4}, "structure": {"cell": {"a": 3.931, "c": 9.707}, "sites": [["Y", "2g", 0, 0.5, 0.259], ["Ni", "1a", 0, 0, 0], ["Ni", "2g", 0, 0.5, 0.6237], ["Ir", "1b", 0.5, 0.5, 0], ["Si", "1c", 0.5, 0.5, 0.5], ["Si", "1d", 0, 0, 0.5], ["Si", "2g", 0, 0.5, 0.8611]], "relaxed_in": "r²SCAN", "starting_structure": "a calculated one from the Alexandria database"}, "ground_state": {"method": "r²SCAN", "program": "dft", "energy_above_hull_meV_per_atom": 0, "magnetic_order": "none"}, "notes_on_the_results": {"notes": ["The plasma frequency is 4.87 eV in the ab plane and 3.77 along c, with a root mean square of 4.54. On their own k-mesh, these sums have 0.44 states per eV and atom at the Fermi level.", "The resistivity times λ is 11.3 × 10⁻¹⁶ Ω m² in the ab plane and 19.4 along c, with a harmonic mean of 13.1."]}, "run_times": {"this_property": ["r²SCAN single point with band energies (10 atoms, 294 k-points, bands at 60 k-points): 25 s on 4 vCPUs (AMD EPYC).", "r²SCAN single point with band energies, 6 runs (10 atoms, 294 k-points): from 10 s (bands at 140 k-points) to 25 s (bands at 845 k-points) on 16 vCPUs (AMD EPYC), summing to 1.8 min.", "BoltzTraP2, band interpolation and Boltzmann transport, 4 runs (10 atoms, 6 bands): from 4 s (60 irreducible k-points) to 8 s (845 irreducible k-points) on 4 vCPUs (AMD EPYC), summing to 22 s.", "Together these used 32 vCPU-minutes."]}}